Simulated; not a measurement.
{"formula": "Ga2Te5", "space_group": "Cmc2_1", "property": "effective masses", "method": {"name": "r²SCAN+rVV10 without spin–orbit coupling or phonons, as the bare bands' conductivity masses, averaged over each edge's carriers at 300 K", "program": "The DFT code and BoltzTraP2 26.3.1", "known_error": "In our tests against HSE06 with spin–orbit coupling, r²SCAN's mean masses were 8% off for the electrons of 12 semiconductors and 13% off for the holes of nine, which were mostly too light."}, "notes": ["The layers lie in the ab plane.", "A carrier's mass is the harmonic mean over directions.", "The distance to the next band is the least at one k-point, among the states within 0.1 eV of the edge.", "Spin–orbit coupling on its heavy atoms can change the masses markedly.", "Coordinates of k are in the reciprocal axes of the conventional cell.", "The remaining notes are on the crystal's structure and ground state.", "Without spin–orbit coupling, a narrow gap in r²SCAN+rVV10 of a compound of Sb, Te, Hg or Tl can be too wide as well as too narrow."], "caution": "The crystal's structure or ground state is in some doubt; see the notes after the results.", "values": {"electron_mass_mₑ": 0.39, "electron_masses_by_direction_mₑ": {"along a": 0.16, "along b": 1.1, "along c": 1.3}, "electron_mass_within_layers_mₑ": 0.29, "electron_density_of_states_mass_mₑ": 0.86, "effective_density_of_conduction_states_at_300_K_per_cm3": 2e+19, "conduction_bottom_at": "zone-boundary point k = (0, 1, 0)", "distance_to_the_next_conduction_band_eV": 0.0, "hole_mass_mₑ": 0.49, "hole_masses_by_direction_mₑ": {"along a": 0.24, "along c": 0.59, "along b": 3.5}, "hole_mass_within_layers_mₑ": 0.45, "hole_density_of_states_mass_mₑ": 3.0, "effective_density_of_valence_states_at_300_K_per_cm3": 1.3e+20, "valence_top_at": "near k = (0.19, 0.08, 0.11)", "distance_to_the_next_valence_band_eV": 0.0}, "structure": {"cell": {"a": 4.163, "b": 16.073, "c": 13.551}, "sites": [["Ga", "4a", 0, 0.0042, 0], ["Ga", "4a", 0, 0.3868, 0.343], ["Te", "4a", 0, 0.014, 0.802], ["Te", "4a", 0, 0.1442, 0.5707], ["Te", "4a", 0, 0.239, 0.2692], ["Te", "4a", 0, 0.3083, 0.9193], ["Te", "4a", 0, 0.3969, 0.5416]], "relaxed_in": "r²SCAN+rVV10", "starting_structure": "a guess, made by putting other elements into another crystal's structure, and relaxing or resizing it with learned potentials"}, "ground_state": {"method": "r²SCAN+rVV10", "program": "dft", "energy_above_hull_meV_per_atom": 8, "magnetic_order": "none"}, "notes_on_the_results": {"notes": ["The remaining notes are on the crystal's structure and ground state.", "The crystal lies 8 meV per atom above another structure of this formula, one from the Materials Project in space group I4/m."]}, "run_times": {"this_property": ["r²SCAN+rVV10 single point with band energies, 6 runs (14 atoms, 24 k-points): from 14 s (bands at 34 k-points) to 71 s (bands at 320 k-points) on 16 vCPUs (AMD EPYC), summing to 5.2 min.", "r²SCAN+rVV10 single point with band energies (14 atoms, 24 k-points, bands at 1 k-point): 18 s on 4 vCPUs (AMD EPYC).", "BoltzTraP2, band interpolation and Boltzmann transport (14 atoms, 6 bands, 707 irreducible k-points): 20 s on 4 vCPUs (AMD EPYC).", "Together these used 85 vCPU-minutes."]}}